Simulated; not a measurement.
{"formula": "C14H11ClN2OS", "space_group": "P-1", "property": "spin–orbit splittings at the band edges", "method": {"name": "r²SCAN with spin–orbit coupling", "program": "dft", "known_error": "In our tests on 11 semiconductors with no atom heavier than tellurium, r²SCAN's split-off energies were typically 5% under the measured ones (in Carrier and Wei, arXiv:cond-mat/0403409), while its gaps are usually too narrow, and its spin splittings have had only one test against measurement (Sakano et al., arXiv:1205.3005)."}, "notes": ["The bands, and so the gap, were made self-consistent with spin–orbit coupling, with no atom moved.", "The crystal has an inversion, which with time reversal keeps every level twofold, so no band's spins are split.", "Coordinates of k are in the reciprocal axes of the conventional cell.", "The remaining notes are on the crystal's structure and ground state.", "In a crystal of molecules, the gap in r²SCAN+rVV10 was typically 35 to 45% narrower than by G₀W₀ in our tests."], "values": {"r²SCAN_gap_without_the_coupling_eV": 2.55, "r²SCAN_gap_with_the_coupling_eV": 2.55, "valence_top_at": "zone-boundary point k = (0, 0.5, 0)", "conduction_bottom_at": "zone-boundary point k = (0.5, 0.5, 0)", "valence_spin_splitting_meV": 0, "valence_spin_splitting_coefficient_α_eV_Å": 0, "conduction_spin_splitting_meV": 0, "conduction_spin_splitting_coefficient_α_eV_Å": 0}, "structure": {"cell": {"a": 7.467, "b": 8.708, "c": 10.911, "alpha": 82.42, "beta": 70.72, "gamma": 69.78}, "sites": [["C", "2i", 0.0309, 0.3099, 0.0605], ["C", "2i", 0.064, 0.3791, 0.1554], ["C", "2i", 0.0963, 0.5213, 0.7513], ["C", "2i", 0.1641, 0.6566, 0.9412], ["C", "2i", 0.2386, 0.8111, 0.2692], ["C", "2i", 0.2466, 0.0589, 0.3587], ["C", "2i", 0.252, 0.1353, 0.4603], ["C", "2i", 0.2501, 0.8964, 0.3739], ["C", "2i", 0.2589, 0.0536, 0.5777], ["C", "2i", 0.2536, 0.8138, 0.4923], ["C", "2i", 0.2585, 0.8925, 0.5931], ["C", "2i", 0.2914, 0.4903, 0.7531], ["C", "2i", 0.2868, 0.8278, 0.032], ["C", "2i", 0.3262, 0.5569, 0.8485], ["H", "2i", 0.0693, 0.4688, 0.6772], ["H", "2i", 0.1548, 0.2318, 0.9873], ["H", "2i", 0.1429, 0.6754, 0.1378], ["H", "2i", 0.2165, 0.3555, 0.1557], ["H", "2i", 0.2326, 0.1283, 0.2708], ["H", "2i", 0.2514, 0.6889, 0.5044], ["H", "2i", 0.2638, 0.1149, 0.6562], ["H", "2i", 0.264, 0.8289, 0.6848], ["H", "2i", 0.3797, 0.9532, 0.1283], ["H", "2i", 0.4166, 0.414, 0.6795], ["H", "2i", 0.4775, 0.5328, 0.8509], ["O", "2i", 0.1761, 0.6937, 0.2923], ["N", "2i", 0.1947, 0.7172, 0.0451], ["N", "2i", 0.3015, 0.8725, 0.1445], ["S", "2i", 0.3786, 0.9157, 0.8896], ["Cl", "2i", 0.2485, 0.3369, 0.4375]], "relaxed_in": "r²SCAN+rVV10", "starting_structure": "a measured one from the Crystallography Open Database"}, "ground_state": {"method": "r²SCAN+rVV10", "program": "dft", "energy_above_hull_meV_per_atom": 238, "magnetic_order": "none"}, "notes_on_the_results": {"notes": ["Without the coupling, neither edge is a threefold level that lies clear of the other bands, so no split-off energy is given.", "The remaining notes are on the crystal's structure and ground state.", "Its volume ends 6% smaller than in the measured structure from which it began. The calculation leaves out thermal and zero-point expansion."]}, "run_times": {"this_property": ["r²SCAN single point, 2 runs (60 atoms): 9 s (18 k-points) and 32 s (75 k-points) on 16 vCPUs (Intel Xeon).", "r²SCAN single point with band energies, 3 runs (60 atoms, 18 k-points): from 23 s (bands at 15 k-points) to 29 s (bands at 54 k-points) on 16 vCPUs (Intel Xeon), summing to 77 s.", "r²SCAN+SOC single point with band energies (60 atoms, 18 k-points, with a search for the band edges over many further k-points): 43 s on 16 vCPUs (Intel Xeon).", "Together these used 43 vCPU-minutes."]}}